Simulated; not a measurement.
{"formula": "CsLaTeCl2", "space_group": "Cmcm", "property": "refractive index and optical absorption", "method": {"name": "r²SCAN+rVV10 by independent particles, moved to HSE06's gap, without excitons, local fields, phonons or spin–orbit coupling", "program": "dft", "known_error": "In our tests on 54 crystals with direct gaps over 1.2 eV, it missed the refractive index measured below the gap by 3% on average, while Abbe numbers were about a quarter too high, and absorption near the edge was often only half the measured."}, "notes": ["If p, d or f levels of Te form a band edge, spin–orbit coupling mixes them, which can shrink the spread between polarisations. r²SCAN+rVV10 misplaces the f levels of La, so the transitions from or to them are unreliable.", "The onsets share the error of HSE06's gap. In our tests on 150 semiconductors to which it gave 1 to 4 eV, HSE06 missed the measured gap by 0.3 eV on average, and was up to about 1 eV too narrow in ionic ones.", "The remaining notes are on the crystal's structure and ground state.", "The gap in r²SCAN+rVV10 is typically 20 to 30% too narrow, by our tests.", "With spin–orbit coupling a gap in r²SCAN+rVV10 is usually too narrow, so it needn't be nearer the real one than the gap without."], "caution": "Some of these results are doubtful; see the notes after them.", "structure": {"cell": {"a": 4.61, "b": 18.206, "c": 9.234}, "sites": [["Cs", "4c", 0, 0.2805, 0.25], ["La", "4a", 0, 0, 0], ["Te", "4c", 0, 0.5051, 0.25], ["Cl", "8f", 0, 0.1505, 0.514]], "relaxed_in": "r²SCAN+rVV10", "starting_structure": "a calculated one from the Alexandria database"}, "values": {"refractive_index_at_long_wavelengths": 2.07, "electronic_permittivity": 4.29, "refractive_index_at_589_nm": 2.2, "refractive_index_at_589_nm_by_polarisation": {"along a": 2.32, "along b": 1.94, "along c": 2.33}, "birefringence_at_long_wavelengths": 0.274, "birefringence_at_589_nm": 0.386, "abbe_number": null, "onset_of_direct_absorption_at_1_per_μm_eV": 1.88, "onset_above_band_gap_eV": 0.02, "onset_of_direct_absorption_at_10_per_μm_eV": 3.61, "direct_absorption_at_589_nm_per_μm": 5.2, "efficiency_of_an_ideal_solar_cell_0.5_μm_thick_by_direct_absorption_percent": 24.7}, "ground_state": {"method": "r²SCAN+rVV10", "program": "dft", "energy_above_hull_meV_per_atom": 80, "magnetic_order": "none"}, "notes_on_the_results": {"notes": ["Every transition is moved up by 0.28 eV, which makes the least direct gap 1.88 eV, as in HSE06. The band gap in HSE06 is 1.86 eV, and without phonons nothing is absorbed between the two.", "The transition across r²SCAN+rVV10's least direct gap, at Γ, is allowed: its Kane energy 2|p|²/m is 2.59 eV, as a mean over polarisations (3.9 along a, 0.00 along b and 3.9 along c). That is summed over the 2 transitions within about 0.03 eV of the lowest.", "Some polarisation reaches 1 per μm at 1.88 eV, and at 3.78 eV all of them do, a spread of 1.90 eV. By axis, it is first reached at 1.88 eV along a, 3.78 eV along b and 1.88 eV along c.", "Up to 9 eV, the mean ε₂, smoothed by 0.1 eV, has 5 peaks, of which the lowest in energy and the most prominent are 1.1 at 2.1 eV, 5.1 at 3.7 eV, 3.7 at 4.9 eV and 5.0 at 6.0 eV.", "Light of 589 nm lies above the direct gap, so the index there is the real part of a complex one, which we haven't tested and which can change fast with the wavelength. The mean index doesn't rise from 656 nm to 486, where it is 2.46 and 2.17, so it has no Abbe number.", "Sunlight (AM1.5G) offers 18.0 mA/cm² above the band gap of 1.86 eV, of which a film 500 nm thick on a mirror, with no reflection at its front, absorbs 17.2. With only the radiative loss of a perfect absorber with that gap, a film's efficiency would be 24.7%.", "Spin–orbit coupling, which is left out, narrows the least direct gap by 0.30 eV, and may move the onsets by as much. The absorption at 589 nm could then be much stronger."]}, "run_times": {"this_property": ["HSE06 single point with band energies (10 atoms, 36 k-points, bands at 4 k-points): 21 s on 16 vCPUs (Intel Xeon).", "r²SCAN+rVV10 single point with independent-particle optics (10 atoms, 48 k-points, 140 bands, k·p interpolation between the k-points): 98 s on 4 vCPUs (Intel Xeon).", "r²SCAN+rVV10 single point with independent-particle optics (10 atoms, 48 k-points, 1 k-point for the optics, 46 empty bands): 41 s on 4 vCPUs (Intel Xeon).", "Together these used 15 vCPU-minutes."]}}